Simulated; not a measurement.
{"formula": "YSc2Ga", "space_group": "Cmcm", "property": "relaxed structure and formation energy", "method": {"name": "r²SCAN", "program": "dft", "known_error": "On alloys and other crystals with few anions or none in our tests, it missed measured formation enthalpies by 0.05 eV per atom and volumes by 1.5% on average. Its competing phases and elements may have used any of our builds. Put on one zero, their energies agreed within 0.13 meV per atom in nine of ten, but about one magnetic run in fifty ended in another state."}, "notes": ["The hull is built from a list of measured and predicted phases of these elements, in the same method. Most of those were relaxed by a learned potential and then loosely by DFT, which in a few left the potential's cell as it was.", "In our tests the cohesive energies of 22 transition metals missed by 0.4 eV per atom on average, and a compound carries its elements' errors in proportion.", "The states at the Fermi level are averaged over about 0.1 eV.", "The formation energy is relative to hcp Y (ferromagnetic in r²SCAN, unlike the real metal; the moments lower that metal by about 40 meV per Y atom), hcp Sc (ferromagnetic in r²SCAN, unlike the real metal; the moments lower that metal by about 40 meV per Sc atom) and α-Ga.", "Our list of phases has no other structure of this formula, so none was compared.", "r²SCAN can give a metal moments that are too large, or that the real one lacks, and can choose the wrong order."], "caution": "Some of these results are doubtful; see the notes after them.", "structure": {"cell": {"a": 3.648, "b": 11.711, "c": 9.082}, "sites": [["Y", "4c", 0, 0.0527, 0.25], ["Sc", "8f", 0, 0.3591, 0.0455], ["Ga", "4c", 0, 0.757, 0.25]], "relaxed_in": "r²SCAN", "before_relaxation": {"source": "a calculated one from the Alexandria database", "space_group": "Cmcm", "cell": {"a": 4.209, "b": 11.209, "c": 8.383}, "sites": [["Y", "4c", 0, 0.0565, 0.25], ["Sc", "8f", 0, 0.3544, 0.0575], ["Ga", "4c", 0, 0.7587, 0.25]]}}, "values": {"formation_energy_eV_per_atom": -0.373, "energy_above_hull_meV_per_atom": 59, "cohesive_energy_eV_per_atom": 4.13, "band_gap_eV": 0.0, "states_at_fermi_level_per_eV_per_atom": 0.75, "unenhanced_sommerfeld_coefficient_mJ_per_K2_per_mol_of_atoms": 1.76, "density_g_per_cm3": 4.25, "volume_Å3_per_atom": 24.25, "magnetic_order": "ferromagnetic", "kind_of_order_is_decided_in_this_method": true, "net_moment_μB_per_formula_unit": 2.19, "dimensions_of_bonding": 3, "is_polar": false, "nearest_neighbours_Å": {"Sc–Ga": 2.87, "Y–Ga": 3.01}, "neighbours": {"Y": "3 Ga (2 at 3.01 and 1 at 3.46 Å, the nearest two 75° apart), 8 Sc (4 at 3.41 and 4 at 3.45 Å) and 2 Y at 3.65 Å", "Sc": "3 Ga (2 at 2.87 and 1 at 3.01 Å), 6 Sc at 3.25 to 3.72 Å and 4 Y (2 at 3.41 and 2 at 3.45 Å)", "Ga": "6 Sc (4 at 2.87 and 2 at 3.01 Å) and 3 Y (2 at 3.01 and 1 at 3.46 Å)"}, "shortest_distances_of_other_pairs_Å": {"Ga–Ga": 3.65}, "lowest_mixture_of_other_formulas": [{"formula": "YScGa", "space_group": "Pnma", "share_of_atoms": 0.75, "formation_energy_eV_per_atom": -0.575, "structure_is_by_analogy": true}, {"formula": "Sc", "share_of_atoms": 0.25}], "energy_above_that_mixture_meV_per_atom": 59}, "notes_on_the_results": {"notes": ["DFT reaches this structure both by itself and after a learned potential has taken the relaxation's first steps. No distortion of lower symmetry was looked for, except any that an order of spins or orbitals brings, so the crystal may be unstable against one.", "The crystal's relaxation moved far from the starting structure."]}, "run_times": {"relaxation_and_ground_state": ["The learned potential PET-MAD, first guess at the structure, which DFT may not use (8 atoms): 21 s on 4 vCPUs (AMD EPYC).", "r²SCAN single point, 12 runs: from 11 s (8 atoms, 288 k-points, light settings) to 78 s (8 atoms, 240 k-points, spin-polarised, light settings) on 4 vCPUs, summing to 8.0 min.", "r²SCAN single point, 13 runs (spin-polarised): from 8 s to 34 s (both of those: 16 atoms, 144 k-points, light settings) on 16 vCPUs, summing to 5.1 min.", "r²SCAN relaxation, 8 runs (spin-polarised): from 15 s (8 atoms, 192 k-points, 4 steps) to 85 s (8 atoms, 240 k-points, 15 steps) on 16 vCPUs, summing to 4.7 min.", "r²SCAN single point with band energies (8 atoms, 432 k-points, bands at 209 k-points, spin-polarised): 18 s on 16 vCPUs (AMD EPYC).", "Together these used 3.3 vCPU-hours."]}}